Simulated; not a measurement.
{"formula": "SrTiTeO6", "space_group": "P312", "property": "electronic permittivity and Born charges", "method": {"name": "HSE06 perturbation theory, with the ions held, on the structure from r²SCAN", "program": "dft", "known_error": "In our tests of HSE06 on 19 crystals without moments, the electronic permittivity was typically 2% from the measured one, and at worst 35% too low."}, "notes": ["The indices and the reflectance, at normal incidence, hold well below the gap and above the vibrations, and the polarisability is by Clausius and Mossotti's relation. A single permittivity is a mean over directions, and the single index and the reflectance follow from the mean electronic permittivity. The principal indices are listed lowest first, and the birefringence is their spread.", "Tensors have x along a and y in the plane of a and b, and a Born tensor is that of the atom at its site's listed position, with a row for each direction of the field.", "The structure's stability wasn't tested in HSE06.", "The values leave out spin–orbit coupling.", "The remaining notes are on the crystal's structure and ground state.", "In a wide-gap oxide of Ti, V, Nb, Ta, Mo or W, the gap in r²SCAN is typically 0 to 15% below the measured edge of absorption, by our tests."], "structure": {"cell": {"a": 5.198, "c": 5.355}, "sites": [["Sr", "1a", 0, 0, 0], ["Ti", "1d", "1/3", "2/3", 0.5], ["Te", "1f", "2/3", "1/3", 0.5], ["O", "6l", 0.3852, 0.006, 0.7019]], "relaxed_in": "r²SCAN", "starting_structure": "a calculated one, made by putting other elements into a structure from the Materials Project or the Crystallography Open Database and relaxing it with the learned potential PET-OMat"}, "values": {"electronic_permittivity": 3.53, "refractive_index": 1.88, "principal_refractive_indices": [1.694, 1.964, 1.964], "birefringence": 0.269, "reflectance_below_the_gap": 0.093, "electronic_polarisability_Å3_per_formula_unit": 13.7, "electronic_permittivity_tensor": [[3.86, 0, 0], [0, 3.86, 0], [0, 0, 2.87]], "born_charges_e": [{"site": "Sr", "mean": 2.71, "tensor": [[2.45, 0, 0], [0, 2.45, 0], [0, 0, 3.22]]}, {"site": "Ti", "mean": 4.74, "tensor": [[5.68, 0, 0], [0, 5.68, 0], [0, 0, 2.85]]}, {"site": "Te", "mean": 4.9, "tensor": [[5.9, 0, 0], [0, 5.9, 0], [0, 0, 2.89]]}, {"site": "O", "mean": -2.06, "tensor": [[-1.6, 0.28, 0.43], [0.19, -3.08, -0.29], [0.47, -0.15, -1.49]]}]}, "ground_state": {"method": "r²SCAN", "program": "dft", "energy_above_hull_meV_per_atom": 0, "magnetic_order": "none"}, "run_times": {"this_property": ["HSE06 single point (9 atoms, 3×3×3 k-mesh): 8 s on 16 vCPUs (AMD EPYC).", "HSE06 DFPT permittivity and Born charges with their ground state (9 atoms, 3×3×3 k-mesh, further k-points of its own for the field's response): 35 s on 16 vCPUs (AMD EPYC).", "Together these used 11 vCPU-minutes."]}}